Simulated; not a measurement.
{"formula": "Pd15CuZn4", "space_group": "P4/mmm", "property": "plasma frequency and Fermi velocity", "method": {"name": "r²SCAN", "program": "The DFT code and BoltzTraP2 26.3.1", "known_error": "In our tests on 28 metals, its plasma frequencies missed the measured ones by 13% in the median and were mostly too high, most of all in the magnets Fe and FeSn, at 1.7 and 2.6 times the measured."}, "notes": ["The sums over the Fermi surface are at 300 K, without spin–orbit coupling. The plasma frequency is Drude's, unscreened. All electrons are taken to have one mean free path λ, which isn't calculated. Correlations that make electrons heavier are left out."], "caution": "Some of these results are doubtful; see the notes after them.", "structure": {"cell": {"a": 3.863, "c": 19.344}, "sites": [["Pd", "1a", 0, 0, 0], ["Pd", "2e", 0, 0.5, 0.5], ["Pd", "2g", 0, 0, 0.1983], ["Pd", "2g", 0, 0, 0.3993], ["Pd", "4i", 0, 0.5, 0.0986], ["Pd", "4i", 0, 0.5, 0.2989], ["Cu", "1c", 0.5, 0.5, 0], ["Zn", "2h", 0.5, 0.5, 0.199], ["Zn", "2h", 0.5, 0.5, 0.3996]], "relaxed_in": "r²SCAN", "starting_structure": "a calculated one from the Alexandria database"}, "values": {"plasma_frequency_eV": 5.32, "rms_fermi_velocity_1e5_m_per_s": 3.83, "resistivity_times_mean_free_path_1e-16_ohm_m2": 8.08, "lowest_plasma_frequency_eV": 5.14, "highest_plasma_frequency_eV": 5.41, "resistivity_times_mean_free_path_along_best_axis_1e-16_ohm_m2": 7.94, "resistivity_times_mean_free_path_along_worst_axis_1e-16_ohm_m2": 8.36}, "ground_state": {"method": "r²SCAN", "program": "dft", "energy_above_hull_meV_per_atom": 37, "magnetic_order": "none"}, "notes_on_the_results": {"notes": ["The plasma frequency is 5.41 eV in the ab plane and 5.14 along c, with a root mean square of 5.32. On their own k-mesh, these sums have 1.07 states per eV and atom at the Fermi level.", "The resistivity times λ is 7.94 × 10⁻¹⁶ Ω m² in the ab plane and 8.36 along c, with a harmonic mean of 8.08.", "These figures aren't quite converged: between the two densest k-meshes that were used, the lowest, the middle and the highest plasma frequency differ by 0.18, 0.17 and 0.17 eV, and their root mean square by 3%.", "A check of the slopes at some points suggests that the interpolation makes the plasma frequency about 5% too low."]}, "run_times": {"this_property": ["r²SCAN single point with band energies, 39 runs (20 atoms, 144 k-points): from 20 s (bands at 98 k-points) to 2.2 min (bands at 490 k-points) on 16 vCPUs, summing to 45 min.", "BoltzTraP2, band interpolation and Boltzmann transport, 5 runs (20 atoms, 15 bands): from 5 s (44 irreducible k-points) to 19 s (1,224 irreducible k-points) on 4 vCPUs (Intel Xeon), summing to 49 s.", "BoltzTraP2, band interpolation and Boltzmann transport, 2 runs (20 atoms, 15 bands): 61 s (3,250 irreducible k-points) and 6.2 min (8,820 irreducible k-points) on 32 vCPUs.", "Together these used 16 vCPU-hours."]}}